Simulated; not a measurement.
{"formula": "NaSn", "space_group": "I4_1/acd", "property": "Mössbauer parameters", "of": {"nucleus": "119Sn"}, "method": {"name": "r²SCAN", "program": "dft", "known_error": "In our tests its isomer shifts missed 27 measured ones by 0.12 mm/s on average, and its splittings were typically a quarter off, and too large for tin(II)."}, "notes": ["The parameters are for atoms at rest. Velocities are for the γ ray of 23.87 keV. The splitting has the sign of eQVzz, for the excited level's tabulated quadrupole moment Q of −132 mb (Stone, IAEA, INDC(NDS)-0833, 2021).", "The isomer shift is against CaSnO₃ or SnO₂, from the density at the nucleus by a straight line that is fitted to the measured shifts of 27 sites. How well it ranks similar crystals hasn't been tested.", "Spin–orbit coupling is left out, which can move the gradients at and beside Sn. In our tests it moved some heavy elements' by next to nothing, and Bi's in Bi₂Se₃ by over half.", "The remaining notes are on the crystal's structure and ground state.", "A real form can lie above another if it is made at high pressure or temperature. DFT can also misrank two forms, as r²SCAN puts rutile above anatase, and hcp Co above bcc."], "caution": "The crystal's structure or ground state is in some doubt; see the notes after the results.", "structure": {"origin_choice": 2, "cell": {"a": 10.44, "c": 17.43}, "sites": [["Na", "16e", 0.1252, 0, 0.25], ["Na", "16f", 0.128, 0.378, 0.125], ["Sn", "32g", 0.07, 0.1253, 0.4357]], "relaxed_in": "r²SCAN", "starting_structure": "a measured one from the Crystallography Open Database"}, "values": {"sites": {"Sn": {"isomer_shift_mm_per_s": 2.42, "quadrupole_splitting_mm_per_s": 0.6, "Vzz_1e21_V_per_m2": -6.76, "asymmetry": 0.63, "Vzz_axis": "at 29° to its shortest bond (to Sn)"}}}, "ground_state": {"method": "r²SCAN", "program": "dft", "energy_above_hull_meV_per_atom": 8, "magnetic_order": "none"}, "notes_on_the_results": {"notes": ["By Löwdin's projections, Sn's valence shell holds 1.65 s and 2.95 p electrons, of which the p orbital along the axis of Vzz holds 1.06 electrons, and the two across it 0.95 each on average. These counts move charge from anions to cations, so they compare only between sites with like neighbours, and to about 0.03 electron. In our tests an imbalance of under 0.2 electron followed the gradient poorly. In a few test crystals an s electron was worth about +3.6 mm/s of shift, and a p electron −0.4.", "The remaining notes are on the crystal's structure and ground state.", "The crystal lies 8 meV per atom above another structure of this formula, one from our own calculations in space group I4_1/a.", "At its size, the gap in r²SCAN is typically 20 to 40% too narrow, by our tests, and can be under half the real one."]}, "run_times": {"this_property": ["r²SCAN single point with electric field gradients (32 atoms, 75 k-points): 15 s on 16 vCPUs (AMD EPYC).", "r²SCAN single point (32 atoms, 75 k-points): 26 s on 16 vCPUs (AMD EPYC).", "Together these used 11 vCPU-minutes."]}}